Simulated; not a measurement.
{"formula": "Rh2IrAl8", "space_group": "Cm", "property": "plasma frequency and Fermi velocity", "method": {"name": "r²SCAN", "program": "The DFT code and BoltzTraP2 26.3.1", "known_error": "In our tests on 28 metals, its plasma frequencies missed the measured ones by 13% in the median and were mostly too high, most of all in the magnets Fe and FeSn, at 1.7 and 2.6 times the measured."}, "notes": ["BoltzTraP2 interpolated the bands from 321 irreducible k-points. The sums over the Fermi surface are at 300 K, without spin–orbit coupling. The plasma frequency is Drude's, unscreened. All electrons are taken to have one mean free path λ, which isn't calculated. Correlations that make electrons heavier are left out."], "structure": {"cell": {"a": 16.806, "b": 4.193, "c": 5.028, "beta": 106.49}, "sites": [["Rh", "2a", 0, 0, 0], ["Rh", "2a", 0.3101, 0, 0.2124], ["Ir", "2a", 0.6207, 0, 0.4374], ["Al", "2a", 0.0474, 0, 0.5498], ["Al", "2a", 0.1589, 0, 0.1864], ["Al", "2a", 0.2205, 0, 0.7289], ["Al", "2a", 0.3954, 0, 0.7049], ["Al", "2a", 0.4613, 0, 0.2489], ["Al", "2a", 0.5714, 0, 0.8876], ["Al", "2a", 0.7716, 0, 0.4224], ["Al", "2a", 0.8491, 0, 0.0096]], "relaxed_in": "r²SCAN", "starting_structure": "a calculated one from the Alexandria database"}, "values": {"plasma_frequency_eV": 4.21, "rms_fermi_velocity_1e5_m_per_s": 5.86, "resistivity_times_mean_free_path_1e-16_ohm_m2": 17.6, "lowest_plasma_frequency_eV": 2.96, "highest_plasma_frequency_eV": 5.67, "resistivity_times_mean_free_path_along_best_axis_1e-16_ohm_m2": 10.5, "resistivity_times_mean_free_path_along_worst_axis_1e-16_ohm_m2": 31.5}, "ground_state": {"method": "r²SCAN", "program": "dft", "energy_above_hull_meV_per_atom": 115, "magnetic_order": "none"}, "notes_on_the_results": {"notes": ["The plasma frequency is 5.67 eV along b, 3.48 at 11° from c and 2.96 at 11° from the normal to the bc plane, with a root mean square of 4.21. On their own k-mesh, these sums have 0.30 states per eV and atom at the Fermi level.", "The resistivity times λ is 10.5 × 10⁻¹⁶ Ω m² along b, 23.2 at 5° from the normal to the ab plane and 31.5 at 5° from a, with a harmonic mean of 17.6."]}, "run_times": {"this_property": ["r²SCAN single point with band energies, 3 runs (11 atoms, 280 k-points): from 13 s (bands at 112 k-points) to 32 s (bands at 320 k-points) on 16 vCPUs (Intel Xeon), summing to 70 s.", "BoltzTraP2, band interpolation and Boltzmann transport, 2 runs (11 atoms, 6 bands): 5 s (112 irreducible k-points) and 8 s (321 irreducible k-points) on 4 vCPUs (Intel Xeon).", "Together these used 20 vCPU-minutes."]}}